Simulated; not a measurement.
{"material": "ZrO2 with Ca on 3.12% of the cation sites and compensating vacancies on 1.56% of the O sites, as a (001) film at 0% biaxial strain", "wanted": "its permittivity, stiffness and piezoelectric constants", "series": ["Fluorite oxides with 1 Ca on cation sites and 1 anion vacancy, in a cell of 32 formula units, as a (001) film at 0% strain: the host changes", "ZrO2 with 1 X on cation sites and 1 anion vacancy, in a cell of 32 formula units, as a (001) film at 0% strain: the element X changes", "ZrO2 with n Ca on cation sites and n anion vacancies, in a cell of 32 formula units, as a (001) film at 0% strain: the number n changes", "ZrO2 with 1 Ca on cation sites and 1 anion vacancy, in a cell of 32 formula units, as a (001) film: the strain changes"], "method": "Plane-wave PAW DFT in our DFT code, at 0 K, in a neutral periodic cell of 32 formula units, Zr31CaO63, with a smooth cutoff centred at 570 eV (510 in HSE06). Structures were searched with the learned potential PET-MAD, and relaxed on the forces of r²SCAN+rVV10. The cations are in one fixed quasi-random arrangement. Vacancies and guest anions are on the lowest sites that a search of each stress-free phase found. The search for the tetragonal phase leans against forms in which Hf and Zr lose their eighth bond, so such a form can lie lower. The film is a bulk cell with no surfaces, whose plane is held at this strain from the same composition's stress-free polar phase (positive is tensile). It can stretch and shear out of that plane. The other phases are clamped to that plane, each in the lowest of the orientations that fit it best. One that wasn't found may last in an orientation that fits less well. Values in r²SCAN, PBEsol and LDA are each relaxed again in that functional, on its own lattice. Gaps are between the last filled and the first empty level on four k-points that include Γ, after a search for lower electronic states, and HSE06's are on the r²SCAN+rVV10 structures. Optical permittivities and Born charges are by perturbation theory, on k-points that our DFT code refines. The ions' harmonic response, the stiffness and the Berry phases are by finite differences on the k-point (¼, ¼, ¼).", "definitions": "Permittivities are relative and at fixed strain, stiffnesses are at fixed field, and piezoelectric constants are the proper ones. All are those of one domain, with no part from moving walls, hopping defects or a change of phase. Axes 1, 2 and 3 are x, y and z, which lie along or near each cell's a, b and c. In the polar phase a is the long axis, and c points along the polarisation as counted from the fluorite structure. The tetragonal phase has a cell like the fluorite's, and its fourfold axis is that of its largest shift, which is usually a. d33f is along the normal of the film, with the plane across it clamped. A mean is a third of the trace. Stiffnesses are the slopes of the stress in the strained state, and C13 is that of σ3. The effective polar frequency is that at which one vibration with all the Born charges' strength would give the ions' part of the permittivity. The shifts are means along axis 3, for a field or a strain along it, and linearity is tested only there. Coordinations are Hoppe's effective ones.", "known_errors": ["Mean errors of r²SCAN+rVV10 against measurements at room temperature, with marks that were set beforehand: monoclinic and polar fluorites' static permittivity, 17% on 4 values (mark 25%); bulk yttria-stabilised zirconia's static permittivity, 21% on 4 values (mark 20%) and 44% on 1 change with doping, which misses; doped tetragonal and cubic films' static permittivity, 41% on 6 values (mark 25%), which misses; yttria-stabilised zirconia's optical permittivity, 9% on 1 value (mark 10%).", "For HfO2 and its alloys alone, the sizes were off by these amounts: static permittivity −31 to +145% (8 values).", "For ZrO2 and its alloys alone, the sizes were off by these amounts: static permittivity −11 to +27% (6 values); optical permittivity +9% (1 value).", "Laboratories differ by up to about half on these permittivities. Stiffnesses, piezoelectric constants, strained films and uncompensated vacancies weren't checked against measurements.", "Against denser k-meshes, in one or two doped cells, the semilocal permittivities, stiffnesses and e33 moved by 0.2% at most, and the shears' e by under 2%, but the one k-point splits tetragonal HfO2's two equal principal values by up to 6%.", "In 16 polar cells VASP, along our DFT code's patterns of shifts, differed on average by 2.9% in the ions' part of ε33, 3.7% in e33 and 0.6% in C33.", "In 3 doped hafnias, the standard deviation between two or three quasi-random arrangements was 0 to 2% in the monoclinic phase's mean static permittivity, 1 to 5% in the polar one's, 18 to 39% in the tetragonal one's and 7 to 43% in e33.", "In 5 doped zirconias, the standard deviation between two or three quasi-random arrangements was 0 to 1% in the monoclinic phase's mean static permittivity, 1 to 10% in the polar one's, 2 to 7% in the tetragonal one's and 3 to 32% in e33."], "phases": {"polar orthorhombic (Pca2₁)": {"mean_static_permittivity": {"r²SCAN+rVV10": 25.0, "r²SCAN": 25.8, "PBEsol": 26.3, "LDA": 24.7}, "static_permittivity_normal_to_the_film": {"r²SCAN+rVV10": 27.6, "r²SCAN": 28.4, "PBEsol": 28.4, "LDA": 26.8}, "static_permittivity_11_22_33": {"r²SCAN+rVV10": [21.3, 26.2, 27.6], "r²SCAN": [21.8, 27.3, 28.4], "PBEsol": [22.5, 28.1, 28.4], "LDA": [21.1, 26.1, 26.8]}, "mean_optical_permittivity": {"r²SCAN+rVV10": 4.99, "r²SCAN": 4.96, "PBEsol": 5.44, "LDA": 5.42}, "e33_C_per_m2": {"r²SCAN+rVV10": -1.49, "r²SCAN": -1.29, "PBEsol": -1.38, "LDA": -1.62}, "e31_C_per_m2": {"r²SCAN+rVV10": -1.33, "r²SCAN": -1.59, "PBEsol": -1.24, "LDA": -0.83}, "e32_C_per_m2": {"r²SCAN+rVV10": -1.85, "r²SCAN": -1.82, "PBEsol": -1.73, "LDA": -1.68}, "e15_C_per_m2": {"r²SCAN+rVV10": -0.21, "r²SCAN": -0.26, "PBEsol": -0.21, "LDA": -0.12}, "e24_C_per_m2": {"r²SCAN+rVV10": 0.68, "r²SCAN": 0.68, "PBEsol": 0.73, "LDA": 0.75}, "d33f_pm_per_V": {"r²SCAN+rVV10": -4.02, "r²SCAN": -3.44, "PBEsol": -3.84, "LDA": -4.36}, "C11_C22_C33_GPa": {"r²SCAN+rVV10": [362, 373, 369], "r²SCAN": [342, 373, 373], "PBEsol": [351, 362, 359], "LDA": [385, 380, 371]}, "C23_C13_C12_GPa": {"r²SCAN+rVV10": [124, 113, 145], "r²SCAN": [125, 105, 134], "PBEsol": [124, 113, 143], "LDA": [132, 131, 163]}, "C44_C55_C66_GPa": {"r²SCAN+rVV10": [83, 81, 114], "r²SCAN": [81, 75, 109], "PBEsol": [77, 76, 108], "LDA": [82, 84, 117]}, "gap_eV": {"r²SCAN+rVV10": 3.88, "r²SCAN": 3.95, "PBEsol": 3.49, "LDA": 3.46, "HSE06": 5.02}, "lattice_constants_A": {"r²SCAN+rVV10": [5.273, 5.065, 5.103], "r²SCAN": [5.288, 5.076, 5.117], "PBEsol": [5.259, 5.055, 5.09], "LDA": [5.214, 5.02, 5.051]}, "what_explains_them_in_r²SCAN+rVV10": {"volume_per_cation_site_A3": 34.07, "density_g_per_cm3": 5.904, "by_element": {"Ca": {"coordination": 6.0, "bond_A": 2.3, "bader_charge_e": 1.58, "mean_born_charge_e": 2.55, "shift_against_O_pm_per_MV_per_cm": 1.05, "shift_against_O_pm_per_percent_of_strain": -2.0}, "Zr": {"coordination": 6.7, "bond_A": 2.143, "bader_charge_e": 2.69, "mean_born_charge_e": 5.34, "shift_against_O_pm_per_MV_per_cm": 0.95, "shift_against_O_pm_per_percent_of_strain": -1.11}, "O": {"coordination": 3.4, "bond_A": 2.144, "bader_charge_e": -1.35, "mean_born_charge_e": -2.67}}, "mean_stress_in_the_plane_GPa": 0.0, "anions'_mean_polar_shift_A": 0.276, "vacancies'_and_guest_anions'_sites": [{"what": "anion vacancy", "bonded_sites": ["Ca", "Zr", "Zr"], "nearest_dopant_A": 2.0}], "effective_polar_frequency_per_cm": 302, "ions'_part_of_the_permittivity_33": {"linear": 22.7, "between fields of ±1 MV/cm": 22.7}, "with_the_ions_clamped": {"e33_C_per_m2": 0.61, "C33_GPa": 415}, "ions'_part_of_e33_C_per_m2": {"linear": -2.1, "between strains of ±0.5%": -2.1}}}, "tetragonal (P4₂/nmc)": {"orientation": "It has its fourfold axis in the film's plane.", "mean_static_permittivity": {"r²SCAN+rVV10": 50.1, "r²SCAN": 58.7, "PBEsol": 55.5, "LDA": 43.5}, "static_permittivity_normal_to_the_film": {"r²SCAN+rVV10": 66.4, "r²SCAN": 79.7, "PBEsol": 73.8, "LDA": 55.0}, "static_permittivity's_principal_values": {"r²SCAN+rVV10": [19.2, 60.5, 70.6], "r²SCAN": [19.2, 71.2, 85.7], "PBEsol": [20.6, 67.4, 78.6], "LDA": [20.8, 52.0, 57.7]}, "mean_optical_permittivity": {"r²SCAN+rVV10": 5.01, "r²SCAN": 4.98, "PBEsol": 5.47, "LDA": 5.47}, "gap_eV": {"r²SCAN+rVV10": 4.34, "r²SCAN": 4.38, "PBEsol": 3.9, "LDA": 3.88, "HSE06": 5.47}, "lattice_constants_A": {"r²SCAN+rVV10": [5.273, 5.065, 5.085], "r²SCAN": [5.288, 5.076, 5.098], "PBEsol": [5.259, 5.055, 5.071], "LDA": [5.214, 5.02, 5.027]}, "share_of_Hf_and_Zr_with_eight_bonds_of_those_that_vacancies_allow": {"r²SCAN+rVV10": 1.0, "r²SCAN": 1.0, "PBEsol": 1.0, "LDA": 1.0}, "what_explains_them_in_r²SCAN+rVV10": {"angles_deg": [89.5, 90.1, 90.0], "volume_per_cation_site_A3": 33.95, "density_g_per_cm3": 5.924, "by_element": {"Ca": {"coordination": 6.6, "bond_A": 2.325, "bader_charge_e": 1.58, "mean_born_charge_e": 2.54, "shift_against_O_pm_per_MV_per_cm": 2.36}, "Zr": {"coordination": 6.4, "bond_A": 2.147, "bader_charge_e": 2.69, "mean_born_charge_e": 5.4, "shift_against_O_pm_per_MV_per_cm": 2.54}, "O": {"coordination": 3.2, "bond_A": 2.15, "bader_charge_e": -1.35, "mean_born_charge_e": -2.7}}, "mean_stress_in_the_plane_GPa": 1.4, "anions'_mean_tetragonal_shift_along_a_b_c_A": [0.27, 0.01, 0.01], "vacancies'_and_guest_anions'_sites": [{"what": "anion vacancy", "bonded_sites": ["Ca", "Zr", "Zr", "Zr"], "nearest_dopant_A": 2.1}], "effective_polar_frequency_per_cm": 202, "ions'_part_of_the_permittivity_33": {"linear": 61.2, "between fields of ±1 MV/cm": 61.2}}}, "monoclinic (P2₁/c)": {"orientation": "It has its long axis (when stress-free) along the film's normal and its twofold axis in the film's plane.", "mean_static_permittivity": {"r²SCAN+rVV10": 19.5, "r²SCAN": 20.0, "PBEsol": 20.4, "LDA": 19.1}, "static_permittivity_normal_to_the_film": {"r²SCAN+rVV10": 16.4, "r²SCAN": 16.8, "PBEsol": 17.0, "LDA": 16.0}, "static_permittivity's_principal_values": {"r²SCAN+rVV10": [16.1, 21.0, 21.6], "r²SCAN": [16.5, 21.6, 21.9], "PBEsol": [16.8, 21.9, 22.5], "LDA": [15.8, 20.4, 21.3]}, "mean_optical_permittivity": {"r²SCAN+rVV10": 4.84, "r²SCAN": 4.81, "PBEsol": 5.25, "LDA": 5.24}, "gap_eV": {"r²SCAN+rVV10": 4.12, "r²SCAN": 4.18, "PBEsol": 3.66, "LDA": 3.65, "HSE06": 5.24}, "lattice_constants_A": {"r²SCAN+rVV10": [5.273, 5.065, 5.292], "r²SCAN": [5.288, 5.076, 5.326], "PBEsol": [5.259, 5.055, 5.298], "LDA": [5.214, 5.02, 5.251]}, "what_explains_them_in_r²SCAN+rVV10": {"angles_deg": [98.6, 90.0, 90.0], "volume_per_cation_site_A3": 34.93, "density_g_per_cm3": 5.757, "by_element": {"Ca": {"coordination": 5.9, "bond_A": 2.273, "bader_charge_e": 1.57, "mean_born_charge_e": 2.56, "shift_against_O_pm_per_MV_per_cm": 0.48}, "Zr": {"coordination": 6.6, "bond_A": 2.138, "bader_charge_e": 2.68, "mean_born_charge_e": 5.27, "shift_against_O_pm_per_MV_per_cm": 0.47}, "O": {"coordination": 3.4, "bond_A": 2.14, "bader_charge_e": -1.34, "mean_born_charge_e": -2.63}}, "mean_stress_in_the_plane_GPa": -1.0, "vacancies'_and_guest_anions'_sites": [{"what": "anion vacancy", "bonded_sites": ["Ca", "Zr", "Zr"], "nearest_dopant_A": 2.1}], "effective_polar_frequency_per_cm": 348, "ions'_part_of_the_permittivity_33": {"linear": 11.8, "between fields of ±1 MV/cm": 11.8}}}}, "r²SCAN+rVV10_structure_of_the_polar_phase": {"cell_A": [[10.546, 0.0, 0.0], [0.0, 10.13, 0.0], [-0.012, 0.014, 10.205]], "fractional_positions": {"Ca": "0.9877 0.9911 0.9937", "Zr": "0.9831 0.9909 0.5020; 0.0139 0.7588 0.7524; 0.0136 0.7592 0.2493; 0.9850 0.4874 0.9977; 0.9824 0.4954 0.5036; 0.0141 0.2583 0.7468; 0.0088 0.2666 0.2673; 0.7664 0.9901 0.7496; 0.7674 0.9908 0.2483; 0.7373 0.7605 0.0018; 0.7341 0.7598 0.5003; 0.7645 0.4905 0.7515; 0.7646 0.4938 0.2482; 0.7336 0.2553 0.0010; 0.7311 0.2564 0.5000; 0.4836 0.9893 0.0009; 0.4828 0.9898 0.5010; 0.5165 0.7580 0.7505; 0.5153 0.7594 0.2513; 0.4896 0.4952 0.9987; 0.4839 0.4920 0.4981; 0.5167 0.2576 0.7487; 0.5151 0.2573 0.2503; 0.2626 0.9867 0.7542; 0.2626 0.9887 0.2532; 0.2337 0.7576 0.0007; 0.2325 0.7584 0.5004; 0.2648 0.4944 0.7463; 0.2644 0.4918 0.2459; 0.2522 0.2621 0.9888; 0.2360 0.2571 0.4984", "O": "0.8630 0.8503 0.8699; 0.8830 0.8543 0.6235; 0.8658 0.8579 0.3767; 0.8755 0.8444 0.1298; 0.9339 0.5859 0.8201; 0.8154 0.5913 0.5718; 0.9315 0.5904 0.3225; 0.8155 0.5850 0.0663; 0.8662 0.3516 0.8758; 0.8824 0.3565 0.6246; 0.8637 0.3575 0.3775; 0.8893 0.3546 0.1274; 0.9277 0.0924 0.7988; 0.8122 0.0870 0.5618; 0.9357 0.0901 0.3174; 0.8189 0.0995 0.0790; 0.6145 0.8940 0.8760; 0.6324 0.8930 0.6246; 0.6145 0.8936 0.3752; 0.6321 0.8963 0.1247; 0.6816 0.6573 0.8203; 0.5652 0.6595 0.5684; 0.6824 0.6592 0.3200; 0.5672 0.6605 0.0723; 0.6159 0.3934 0.8733; 0.6334 0.3932 0.6241; 0.6141 0.3938 0.3738; 0.6367 0.3919 0.1242; 0.6787 0.1565 0.8223; 0.5647 0.1577 0.5718; 0.6811 0.1592 0.3204; 0.5612 0.1588 0.0704; 0.3681 0.8547 0.8763; 0.3819 0.8562 0.6268; 0.3654 0.8545 0.3765; 0.3846 0.8567 0.1257; 0.4331 0.5916 0.8197; 0.3166 0.5909 0.5691; 0.4309 0.5891 0.3168; 0.3155 0.5853 0.0674; 0.3703 0.3596 0.8684; 0.3849 0.3552 0.6206; 0.3628 0.3563 0.3700; 0.3898 0.3579 0.1203; 0.4238 0.0966 0.8278; 0.3143 0.0908 0.5743; 0.4298 0.0911 0.3232; 0.3020 0.0897 0.0733; 0.1240 0.8828 0.8703; 0.1316 0.8949 0.6242; 0.1144 0.8924 0.3766; 0.1381 0.8843 0.1301; 0.1812 0.6534 0.8225; 0.0670 0.6591 0.5732; 0.1834 0.6566 0.3228; 0.0705 0.6466 0.0773; 0.1200 0.3913 0.8747; 0.1353 0.3924 0.6236; 0.1145 0.3983 0.3757; 0.1335 0.3573 0.1225; 0.1708 0.1498 0.8372; 0.0654 0.1629 0.5650; 0.1777 0.1581 0.3178"}}, "run_times": ["one phase's search with PET-MAD, and its r²SCAN+rVV10 relaxations in our DFT code, 6 runs (95 atoms): 560 to 1,906 s each on 4 vCPUs (AMD EPYC).", "one phase's r²SCAN+rVV10 relaxations in our DFT code as a clamped film, with starts and steps from PET-MAD, 3 runs (95 atoms): 142 to 218 s each on 8 vCPUs (AMD EPYC).", "r²SCAN+rVV10 relaxations and responses to fields and strains, for 3 phases, in our DFT code (95 atoms): 3,011 s on 16 vCPUs (AMD EPYC).", "the phases relaxed again in r²SCAN, in our DFT code, with steps from PET-MAD (95 atoms): 235 s on 8 vCPUs (AMD EPYC).", "r²SCAN relaxations and responses to fields and strains, for 3 phases, in our DFT code (95 atoms): 1,823 s on 16 vCPUs (AMD EPYC).", "the phases relaxed again in PBEsol, in our DFT code, with steps from PET-MAD (95 atoms): 139 s on 8 vCPUs (AMD EPYC).", "PBEsol relaxations and responses to fields and strains, for 3 phases, in our DFT code (95 atoms): 1,223 s on 16 vCPUs (AMD EPYC).", "the phases relaxed again in LDA, in our DFT code, with steps from PET-MAD (95 atoms): 183 s on 8 vCPUs (AMD EPYC).", "LDA relaxations and responses to fields and strains, for 3 phases, in our DFT code (95 atoms): 1,065 s on 16 vCPUs (AMD EPYC).", "HSE06 single points in our DFT code, with a search for lower electronic states (95 atoms): 23 s on one H200."]}